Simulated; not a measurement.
{"formula": "Zn4P6N12S", "space_group": "I-43m", "property": "point defect", "of": {"defect": "S vacancy"}, "method": {"name": "HSE06 supercell at one k-point, with the atoms held where r²SCAN left them after a search in PBEsol, and corrected for its size", "program": "VASP 6.6.1, with our DFT code for the band gap and the permittivities, and pydefect 0.10.1 for the correction", "known_error": "Seven anion vacancies' levels were 0.5 eV from measured ones on average."}, "notes": ["Only the nearest neighbours are listed, so longer bonds may be left out.", "The remaining notes are on the crystal's structure and ground state.", "The gap in r²SCAN is typically 20 to 30% too narrow, by our tests."], "caution": "Some of these results are doubtful; see the notes after them.", "structure": {"cell": {"a": 8.176}, "sites": [["Zn", "8c", 0.1658, 0.1658, 0.1658], ["P", "12d", 0.25, 0.5, 0], ["N", "24g", 0.1401, 0.1401, 0.41], ["S", "2a", 0, 0, 0]], "relaxed_in": "r²SCAN", "starting_structure": "a calculated one from the Materials Project"}, "values": {"host_band_gap_eV": 5.83, "stable_charges": [2, 0, -2], "further_charges_may_be_stable": true, "transition_levels": [{"charges": "+2/0", "above_valence_band_eV": 2.71, "below_conduction_band_eV": 3.11}, {"charges": "0/-2", "above_valence_band_eV": 4.33, "below_conduction_band_eV": 1.49}]}, "ground_state": {"method": "r²SCAN", "program": "our DFT code", "energy_above_hull_meV_per_atom": 0, "magnetic_order": "none"}, "notes_on_the_results": {"notes": ["Charges from +2 to −4 were calculated, in a supercell of 92 atoms whose images lie 11.6 Å apart. There, at one mean-value k-point, away from Γ, VASP relaxed 20 defect structures with PBEsol, and then, with r²SCAN, the best at each charge that the defect held. A relaxation stops, often at its first step in the second functional, once it is predicted to gain under 4 meV more in the first or 8 meV in the second, and that gain is counted. One that runs out of steps may have up to 50 meV left. The size correction (after Kumagai and Oba) uses a static permittivity of 8.1.", "VASP then ran HSE06 on seven of the defect's structures and on the perfect cell, with the atoms held. Those are the states that were stable in r²SCAN or might become so, and the hybrid hasn't tested any other charge. The valence-band top is the perfect cell's highest level, moved by r²SCAN's step from its k-point to the true top, and the gap of 5.8 eV is HSE06's by our DFT code.", "The study in r²SCAN has these doubts. A charge more negative than −2 would be unusual for this defect, and isn't counted. Whether a charge more negative than −2 is stable isn't known, since that turns on an energy that this method can't give. The hybrid ran only on its structures, so a level beside a charge of −3 isn't settled here either.", "As the Fermi level rises through the gap, the defect's charge seems to go from +2 to 0, then −2, then −3, then −4. (+2/0) lies 2.71 eV above the valence-band top and 3.11 eV below the conduction-band bottom. It takes more than one electron at once (negative U), and there the charge +1 lies 0.30 eV higher. (0/−2) lies 4.33 eV above the valence-band top and 1.49 eV below the conduction-band bottom. It takes more than one electron at once, but there the charge −1 lies 0.09 eV higher, so near that a negative U isn't shown. (−2/−3) isn't settled, and came out 5.15 eV above the valence-band top and 0.67 eV below the conduction-band bottom. (−3/−4) isn't settled, and came out 5.53 eV above the valence-band top and 0.30 eV below the conduction-band bottom.", "Counting from the valence-band top, the study from r²SCAN's energies, in the same gap, has (+2/0) at 2.65 eV; (0/−2) at 4.23 eV; (−2/−3) at 5.04 eV; (−3/−4) at 5.44 eV. Not all of that study's levels are settled.", "At a charge of +2, its 4 nearest Zn (at first 2.35 Å away) move about 0.65 Å outwards. At a charge of 0, its 4 nearest Zn (at first 2.35 Å away) move about 0.1 Å inwards. At a charge of −2, its 4 nearest Zn (at first 2.35 Å away) move about 0.45 Å inwards. At a charge of −3, with one unpaired electron and 75% of the atoms' spin on four Zn, one Zn atom nearby moves 1.2 Å towards the site, and then has 2 N at 2.33 to 2.65 Å and 2 Zn at 2.45 to 2.49 Å, while one other Zn atom moves 1.2 Å towards the site. At a charge of −4, one Zn atom nearby moves 1.5 Å towards the site, and then has 3 Zn at 2.44 to 2.64 Å and 3 N at 2.74 to 2.93 Å, while one other Zn atom moves 1.5 Å towards the site.", "That near the conduction-band bottom, and at so high a charge, (−3/−4) may not lie in the gap at all, given the error of the correction for the cell's size. At a charge of −3 or −4 the defect has more electrons than its kind usually holds. The extra electrons may be trapped on the host's atoms beside it, and no run shows whether they would be lower if trapped far away.", "HSE06 often makes so wide a gap too narrow, by a few tenths of an eV or, in the widest, by over 2 eV, so levels may lie further from one edge or both than is given, and one just inside the true gap may be missed."]}, "run_times": {"this_property": ["Our DFT code, r²SCAN single point (23 atoms, 32 k-points): 10 s on 4 vCPUs (AMD EPYC).", "Our DFT code, HSE06 single point with band energies (23 atoms, 3×3×3 k-mesh, bands at 4 k-points): 62 s on 16 vCPUs (AMD EPYC).", "Our DFT code, r²SCAN single point with band energies (23 atoms, 4×4×4 k-mesh, bands at 4 k-points): 13 s on 4 vCPUs (AMD EPYC).", "Our DFT code, r²SCAN DFPT Γ-point phonons, permittivity and Born charges with their ground state (23 atoms, 32 k-points, further k-points of its own for the field's response): 43 s on 16 vCPUs (AMD EPYC).", "pydefect, finite-size charge corrections, 29 runs: 1 to 3 s each on 4 vCPUs, summing to 60 s.", "Its runs, timed or not, include those on the perfect crystal, and the semilocal search for the defect's structures."]}}